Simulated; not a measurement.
{"formula": "Tl2PuCl6", "space_group": "C2/m", "property": "magnetic ground state among collinear orders", "method": {"name": "r²SCAN+U (U = 1 eV on Pu)", "program": "dft", "known_error": "Our tests don't give its error for the magnetic order of a compound of Np or Pu, and it can choose the wrong order, or give one to a crystal that really has none."}, "notes": ["The moments are spins alone, and a site's is that within a sphere whose radius is about 0.4 of its atom's shortest bond.", "The values with spin–orbit coupling rest on a further run, with no atom moved and the spins started along c. All the others leave it out. A small change in an actinide's spin doesn't show that the coupling matters little.", "The moments on plutonium are the spins alone, without the orbital moment, which opposes the spin and is usually as large or larger. The real moments on plutonium, and their order, may be quite different, or they may vanish."], "caution": "Some of these results are doubtful; see the notes after them.", "structure": {"cell": {"a": 12.525, "b": 7.161, "c": 7.54, "beta": 124.47}, "sites": [["Tl", "4i", 0.2337, 0, 0.7164], ["Pu", "2a", 0, 0, 0], ["Cl", "4i", 0.2466, 0, 0.1652], ["Cl", "8j", 0.0459, 0.2483, 0.2883]], "relaxed_in": "r²SCAN+U (U = 1 eV on Pu)", "starting_structure": "a calculated one, made by putting other elements into a structure from the Materials Project or the Crystallography Open Database and relaxing it with the learned potential PET-OMat"}, "values": {"magnetic_order": "ferromagnetic", "kind_of_order_is_decided_in_this_method": false, "net_moment_μB_per_formula_unit": 4.0, "magnetisation_T": 0.17, "site_moments_μB": {"Pu": 3.86}, "with_spin_orbit": {"sizes_of_spin_moments_μB": {"Pu": 3.68}, "net_spin_moment_μB_per_formula_unit": 3.85}, "without_it_on_the_same_k_points": {"sizes_of_spin_moments_μB": {"Pu": 3.86}, "net_spin_moment_μB_per_formula_unit": 4.0}, "list_of_orders": [{"order": "spins opposed in all of the Pu–Pu pairs at 7.16 Å, half at 7.21 Å and half at 7.45 Å", "energy_meV_per_magnetic_atom": -0.2}, {"order": "parallel spins", "energy_meV_per_magnetic_atom": 0}, {"order": "spins opposed in none of the Pu–Pu pairs at 7.16 Å, all at 7.21 Å and none at 7.45 Å", "energy_meV_per_magnetic_atom": 0.0}, {"order": "spins opposed in none of the Pu–Pu pairs at 7.16 Å, none at 7.21 Å and all at 7.45 Å", "energy_meV_per_magnetic_atom": 0.1}]}, "ground_state": {"method": "r²SCAN+U", "program": "dft", "energy_above_hull_meV_per_atom": 6}, "notes_on_the_results": {"notes": ["By their coarse meshes of k-points, the list's energies can be several meV off.", "Another structure of this formula, one built by analogy with a form of Tl₂PuBr₆, in space group P2_1/c, lies 5 meV per atom below the crystal.", "The magnetic order is undecided, since the lowest states are too close to rank with confidence. One of them has opposed spins and no net moment, and the values are for another. The spins lie 7.2 Å or more apart and hardly couple, so they would be paramagnetic at all but the lowest temperatures.", "No state is clearly lower than this one, of those found from five collinear starts. The list's distances and energies, per Pu, are from rougher runs with fewer k-points, on the structure relaxed from parallel spins. With the full k-points, and relaxed only where that promised a gain, the best other state lies 0.1 meV per Pu lower. That is so slight that parallel spins are shown by convention. The gap depends on the order: in r²SCAN+U and on the same k-points, another state, with opposed spins and no net moment, has a gap that is 0.05 eV wider. The list leaves out further states, from +0.2 up.", "The electrons with a U may settle in several states, and this is the lowest that a search found in this cell."]}}